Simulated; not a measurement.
{"formula": "CeAgCl5", "space_group": "C2/c", "property": "refractive index and optical absorption", "method": {"name": "r²SCAN+rVV10 by independent particles, moved to HSE06's gap, without excitons, local fields, phonons or spin–orbit coupling", "program": "dft", "known_error": "In our tests on 54 crystals with direct gaps over 1.2 eV, it missed the refractive index measured below the gap by 3% on average, while Abbe numbers were about a quarter too high, and absorption near the edge was often only half the measured."}, "notes": ["The onsets share the error of HSE06's gap. In our three tests on gaps that end in an empty f level, HSE06 without spin–orbit coupling lay 0 to 1.1 eV above the measured optical gap.", "Coordinates of k are in the reciprocal axes of the conventional cell.", "The remaining notes are on the crystal's structure and ground state.", "r²SCAN+rVV10 puts Cu's and Ag's filled d levels too high, so such a compound's gap is typically 1 to 2 eV too narrow, and can close."], "caution": "Some of these results are doubtful; see the notes after them.", "values": {"refractive_index_at_long_wavelengths": 2.05, "electronic_permittivity": 4.2, "refractive_index_at_589_nm": 2.39, "refractive_index_at_589_nm_by_polarisation": {"at 51° from a": 2.15, "at 33° from c": 2.45, "along b": 2.56}, "birefringence_at_long_wavelengths": 0.192, "birefringence_at_589_nm": 0.41, "abbe_number": null, "onset_of_direct_absorption_at_1_per_μm_eV": 2.23, "onset_above_band_gap_eV": 0.11, "onset_of_direct_absorption_at_10_per_μm_eV": 2.39, "direct_absorption_at_589_nm_per_μm": 0, "efficiency_of_an_ideal_solar_cell_0.5_μm_thick_by_direct_absorption_percent": 17.4}, "structure": {"cell": {"a": 6.673, "b": 12.624, "c": 9.635, "beta": 107.26}, "sites": [["Ag", "4e", 0, 0.0082, 0.25], ["Ce", "4c", 0.25, 0.25, 0], ["Cl", "4e", 0, 0.6619, 0.25], ["Cl", "8f", 0.0636, 0.1414, 0.4645], ["Cl", "8f", 0.1583, 0.4077, 0.1418]], "relaxed_in": "r²SCAN+rVV10", "starting_structure": "a calculated one from the Alexandria database"}, "ground_state": {"method": "r²SCAN+rVV10", "program": "dft", "energy_above_hull_meV_per_atom": 47, "magnetic_order": "none"}, "notes_on_the_results": {"notes": ["Every transition is moved up by 1.19 eV, which makes the least direct gap 2.13 eV, as in HSE06. That is also its band gap, to within 0.02 eV.", "The transition across r²SCAN+rVV10's least direct gap, at the zone-boundary point k = (0, 1, 0), is forbidden or nearly so: its Kane energy 2|p|²/m is under 0.01 eV. No transition at that point up to 3.0 eV higher has a mean Kane energy of 1 eV.", "The polarisations' onsets lie close together: their spread, from where one reaches 1 per μm to where all do, is 0.03 eV.", "Up to 9 eV, the mean ε₂, smoothed by 0.1 eV, has peaks of 3.5 at 2.8 eV, 1.7 at 3.7 eV, 2.4 at 6.0 eV and 2.6 at 7.7 eV.", "The mean index rises by 0.1532 from 656 to 486 nm, for an Abbe number of 9.1, which doesn't count, since the crystal absorbs at or near those wavelengths.", "Sunlight (AM1.5G) offers 12.2 mA/cm² above the band gap of 2.11 eV, of which a film 500 nm thick on a mirror, with no reflection at its front, absorbs 10.4. With only the radiative loss of a perfect absorber with that gap, a film's efficiency would be 17.4%. That is as uncertain as the absorption near the edge.", "The shift exceeds the gap that it corrects, so the strength of the absorption near the edge is uncertain. r²SCAN+rVV10 misplaces the f levels of Ce, so the transitions from or to them are unreliable.", "Spin–orbit coupling, which is left out, narrows the least direct gap by 0.16 eV, and may move the onsets by as much. The absorption at 589 nm could then be much stronger."]}, "run_times": {"this_property": ["HSE06 single point with band energies (14 atoms, 45 k-points, bands at 6 k-points): 4.4 min on 16 vCPUs (AMD EPYC).", "r²SCAN+rVV10 single point with independent-particle optics (14 atoms, 96 k-points, 24-point k-mesh for the optics, 160 bands, k·p interpolation between the k-points): 18 s on 16 vCPUs (AMD EPYC).", "r²SCAN+rVV10 single point with independent-particle optics (14 atoms, 96 k-points, 1 k-point for the optics, 46 empty bands): 22 s on 16 vCPUs (AMD EPYC).", "Together these used 81 vCPU-minutes."]}}